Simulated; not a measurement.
{"formula": "Ti4Ni5Cu", "space_group": "P4/mmm", "property": "relaxed structure and formation energy", "method": {"name": "r²SCAN", "program": "dft", "known_error": "On alloys and other crystals with few anions or none in our tests, it missed measured formation enthalpies by 0.05 eV per atom and volumes by 1.5% on average. Its competing phases and elements may have used any of our builds. Put on one zero, their energies agreed within 0.13 meV per atom in nine of ten, but about one magnetic run in fifty ended in another state."}, "notes": ["A learned potential took the relaxation's first steps, and DFT finished it. No distortion of lower symmetry was looked for, except any that an order of spins or orbitals brings, so the crystal may be unstable against one.", "The hull is built from a list of measured and predicted phases of these elements, in the same method. Most of those were relaxed by a learned potential and then loosely by DFT, which in a few left the potential's cell as it was.", "In our tests the cohesive energies of 22 transition metals missed by 0.4 eV per atom on average, and a compound carries its elements' errors in proportion.", "The states at the Fermi level are averaged over about 0.1 eV.", "A label such as Ti1 counts that element's sites, in the structure's order.", "The formation energy is relative to ω-Ti (lower in r²SCAN than its usual form), ferromagnetic fcc Ni and fcc Cu.", "Our list of phases has no other structure of this formula, so none was compared."], "structure": {"cell": {"a": 3.01, "c": 14.145}, "sites": [["Ti", "2g", 0, 0, 0.1041], ["Ti", "2g", 0, 0, 0.314], ["Ni", "1c", 0.5, 0.5, 0], ["Ni", "2h", 0.5, 0.5, 0.2132], ["Ni", "2h", 0.5, 0.5, 0.409], ["Cu", "1b", 0, 0, 0.5]], "relaxed_in": "r²SCAN", "before_relaxation": {"source": "a calculated one from the Alexandria database", "space_group": "P4/mmm", "cell": {"a": 3.043, "c": 14.199}, "sites": [["Ti", "2g", 0, 0, 0.1033], ["Ti", "2g", 0, 0, 0.3125], ["Ni", "1c", 0.5, 0.5, 0], ["Ni", "2h", 0.5, 0.5, 0.2121], ["Ni", "2h", 0.5, 0.5, 0.4076], ["Cu", "1b", 0, 0, 0.5]]}}, "values": {"formation_energy_eV_per_atom": -0.307, "energy_above_hull_meV_per_atom": 79, "cohesive_energy_eV_per_atom": 4.9, "band_gap_eV": 0.0, "states_at_fermi_level_per_eV_per_atom": 0.78, "unenhanced_sommerfeld_coefficient_mJ_per_K2_per_mol_of_atoms": 1.84, "density_g_per_cm3": 7.11, "volume_Å3_per_atom": 12.82, "magnetic_order": "none", "dimensions_of_bonding": 3, "is_polar": false, "nearest_neighbours_Å": {"Ni–Cu": 2.49, "Ti–Ni": 2.52}, "neighbours": {"Ti1": "8 Ni (4 at 2.59 and 4 at 2.63 Å) and 6 Ti (1 at 2.95, 1 at 2.97 and 4 at 3.01 Å)", "Ti2": "8 Ni (4 at 2.52 and 4 at 2.56 Å), 1 Cu at 2.63 Å and 5 Ti (1 at 2.97 and 4 at 3.01 Å)", "Ni1": "8 Ti at 2.59 Å and 6 Ni (4 at 3.01 and 2 at 3.02 Å)", "Ni2": "8 Ti (4 at 2.56 and 4 at 2.63 Å) and 6 Ni (1 at 2.77, 4 at 3.01 and 1 at 3.02 Å)", "Ni3": "4 Cu at 2.49 Å, 4 Ti at 2.52 Å and 2 Ni at 2.57 and 2.77 Å", "Cu": "8 Ni at 2.49 Å and 2 Ti at 2.63 Å"}, "shortest_distances_of_other_pairs_Å": {"Cu–Cu": 3.01}, "lowest_mixture_of_other_formulas": [{"formula": "TiNi", "space_group": "Cmcm", "share_of_atoms": 0.5, "formation_energy_eV_per_atom": -0.4, "structure_is_from": "the Materials Project"}, {"formula": "TiNiCu", "space_group": "I4mm", "share_of_atoms": 0.3, "formation_energy_eV_per_atom": -0.309, "structure_is_from": "the Materials Project"}, {"formula": "TiNi3", "space_group": "P6_3/mmc", "share_of_atoms": 0.2, "formation_energy_eV_per_atom": -0.465, "structure_is_from": "the Materials Project"}], "energy_above_that_mixture_meV_per_atom": 79}, "notes_on_the_results": {"notes": ["Weak moments appear on a coarse mesh of k-points, but not on the finest."]}, "run_times": {"relaxation_and_ground_state": ["The learned potential PET-OMat, first guess at the structure, which DFT may not use (10 atoms): 8 s on 4 vCPUs (Intel Xeon).", "r²SCAN single point, 15 runs: from 8 s (10 atoms, 256 k-points, light settings) to 48 s (10 atoms, 676 k-points, spin-polarised) on 4 vCPUs (AMD EPYC), summing to 7.3 min.", "r²SCAN single point, 4 runs (20 atoms, 128 k-points, spin-polarised, light settings): 19 to 23 s each on 16 vCPUs, summing to 80 s.", "r²SCAN relaxation, 3 runs (10 atoms, 5 steps): from 13 s (676 k-points) to 23 s (288 k-points, spin-polarised) on 16 vCPUs, summing to 51 s.", "r²SCAN single point with band energies (10 atoms, 324 k-points, bands at 175 k-points): 18 s on 16 vCPUs (Intel Xeon).", "Together these used 70 vCPU-minutes."]}}